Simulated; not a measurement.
{"formula": "C17H20N2O", "space_group": "P1", "property": "spin–orbit splittings at the band edges", "method": {"name": "r²SCAN with spin–orbit coupling", "program": "dft", "known_error": "In our tests on 11 semiconductors with no atom heavier than tellurium, r²SCAN's split-off energies were typically 5% under the measured ones (in Carrier and Wei, arXiv:cond-mat/0403409), while its gaps are usually too narrow, and its spin splittings have had only one test against measurement (Sakano et al., arXiv:1205.3005)."}, "notes": ["The bands, and so the gap, were made self-consistent with spin–orbit coupling, with no atom moved.", "Coordinates of k are in the reciprocal axes of the conventional cell.", "The remaining notes are on the crystal's structure and ground state.", "In a crystal of molecules, the gap in r²SCAN+rVV10 was typically 35 to 45% narrower than by G₀W₀ in our tests."], "values": {"r²SCAN_gap_without_the_coupling_eV": 3.65, "r²SCAN_gap_with_the_coupling_eV": 3.65, "valence_top_at": "zone-boundary point k = (0, 0.5, 0)", "conduction_bottom_at": "Γ", "valence_spin_splitting_meV": 0, "valence_spin_splitting_coefficient_α_eV_Å": "under 0.05", "conduction_spin_splitting_meV": 0, "conduction_spin_splitting_coefficient_α_eV_Å": "under 0.05"}, "structure": {"cell": {"a": 5.903, "b": 7.683, "c": 8.872, "alpha": 114.81, "beta": 101.31, "gamma": 99.78}, "sites": [["C", "1a", 0, 0, 0], ["C", "1a", -0.0133, 0.6076, 0.1499], ["C", "1a", 0.0035, 0.778, 0.2996], ["C", "1a", 0.0557, 0.1639, 0.7795], ["C", "1a", 0.1639, 0.9558, 0.9059], ["C", "1a", 0.1917, 0.0384, 0.7955], ["C", "1a", 0.2338, 0.3709, 0.4703], ["C", "1a", 0.5007, 0.4712, 0.5125], ["C", "1a", 0.5396, 0.6911, 0.5607], ["C", "1a", 0.5794, 0.5957, 0.0242], ["C", "1a", 0.5917, 0.3682, 0.357], ["C", "1a", 0.5991, 0.7669, 0.1738], ["C", "1a", 0.6426, 0.3045, 0.6881], ["C", "1a", 0.7747, 0.5151, 0.0103], ["C", "1a", 0.8101, 0.8587, 0.3122], ["C", "1a", 0.8627, 0.1249, 0.9835], ["C", "1a", 0.8905, 0.2074, 0.8729], ["H", "1a", 0.0784, 0.2299, 0.6949], ["H", "1a", 0.1377, 0.545, 0.1403], ["H", "1a", 0.1703, 0.8506, 0.4057], ["H", "1a", 0.1317, 0.376, 0.3562], ["H", "1a", 0.1657, 0.4495, 0.5787], ["H", "1a", 0.2026, 0.2146, 0.4411], ["H", "1a", 0.272, 0.8595, 0.9203], ["H", "1a", 0.3217, 0.0098, 0.7237], ["H", "1a", 0.4127, 0.5225, 0.9181], ["H", "1a", 0.4437, 0.7069, 0.4512], ["H", "1a", 0.4738, 0.7661, 0.671], ["H", "1a", 0.4472, 0.8285, 0.1845], ["H", "1a", 0.4834, 0.3702, 0.2429], ["H", "1a", 0.5788, 0.2133, 0.3272], ["H", "1a", 0.7299, 0.7675, 0.5951], ["H", "1a", 0.7317, 0.6039, 0.7722], ["H", "1a", 0.735, 0.1597, 0.0568], ["H", "1a", 0.7786, 0.4475, 0.3842], ["H", "1a", 0.8185, 0.9892, 0.4287], ["H", "1a", 0.9796, 0.9385, 0.088], ["O", "1a", 0.5559, 0.1324, 0.5694], ["N", "1a", 0.6423, 0.4693, 0.6685], ["N", "1a", 0.7579, 0.341, 0.8585]], "relaxed_in": "r²SCAN+rVV10", "starting_structure": "a measured one from the Crystallography Open Database"}, "ground_state": {"method": "r²SCAN+rVV10", "program": "dft", "energy_above_hull_meV_per_atom": 132, "magnetic_order": "none"}, "notes_on_the_results": {"notes": ["Without the coupling, neither edge is a threefold level that lies clear of the other bands, so no split-off energy is given.", "Spins at the valence edge: the band's two branches lie within 1 meV of each other. Near the zone-boundary point k = (0, 0.5, 0) they have no splitting that is linear in k, or one with a coefficient under 0.05 eV Å.", "Spins at the conduction edge: the band's two branches lie within 1 meV of each other. Near Γ they have no splitting that is linear in k, or one with a coefficient under 0.05 eV Å."]}, "run_times": {"this_property": ["r²SCAN single point, 2 runs (40 atoms): 7 s (36 k-points) and 24 s (140 k-points) on 16 vCPUs (AMD EPYC).", "r²SCAN single point with band energies, 2 runs (40 atoms, 36 k-points): 13 s (bands at 144 k-points) and 14 s (bands at 52 k-points) on 16 vCPUs (AMD EPYC).", "r²SCAN+SOC single point with band energies (40 atoms, 36 k-points, with a search for the band edges over many further k-points): 56 s on 16 vCPUs (AMD EPYC).", "Together these used 30 vCPU-minutes."]}}